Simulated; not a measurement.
{"material": "amorphous Hf₅₃Ti₂₅Si₂₂ oxide", "family": "amorphous high-κ oxides", "design": {"base": "Hf", "second": "Si", "second_percent": 22, "third": "Ti", "third_percent": 25, "fourth": null, "fourth_percent": 0, "nitrogen": 0}, "nominal_atomic_percent": {"Hf": 17.67, "O": 66.67, "Si": 7.33, "Ti": 8.33}, "method": "The learned potential PET-MAD-S 1.6 cooled 6 melts of about 100 atoms (starting temperature 4200 to 4300 K) at 91 to 95 K/ps, with its pressure corrected to DFT's, to 45% of their starting temperature, and then to 300 K in a few ps. r²SCAN+rVV10 then relaxed each glass's atoms and volume at 0 K. Springs kept the hot anions from pairing. So fast a quench leaves more disorder than a real glass has, and the composition may really crystallise or unmix. VASP then calculated the cells in r²SCAN+rVV10 at one k-point, without spin. A cell counts as relaxed if no force is over 0.15 eV/Å. A learned potential proposes how the ions follow a strain or a field, and directions in which it slides are pinned. That can leave one cell's modulus a fifth too high. The moduli are Voigt's averages, an upper bound. Neighbours are counted within 1.32 times the cation's usual distance to its three nearest anions, and their means are over the cations. The mean bond length averages each kind of bond's median. The formation energy is from the elements' crystals and molecules, whose runs had their own cutoff and k-meshes, with no correction. The electrons' responses are plain r²SCAN's. The spectrum is of independent electrons on a finer mesh, with the empty bands raised by HSE06's shift. Tauc's line is fitted where α is 30,000 to 200,000 per cm, and no gap is given where it ends well below the cells' lowest transitions. The index is at 633 nm, from ε∞ in a finite field, with that spectrum's dispersion.", "check_against_measurements": {"summary": "Against measurements on dense films and bulk glasses of oxides and oxynitrides, this method's mean error, and its root-mean-square error in a change, were: density 1% low and 5% (45 cases); Young's modulus 18% low and 21% (29 cases); index 1% high and 3% (34 cases); dielectric constant κ 3% low and 37% (76 cases); Tauc gap 13% low and 23% (31 cases, and 1 with no value). Over amorphous materials of all sorts, they were 1% high and 2% for 50 bond lengths, and 1% high and 13% for 53 coordination numbers. No formation energy or thermal conductivity was compared.", "properties": {"density": {"bar": "met", "least_change_taken_as_resolved": "12%"}, "Young's modulus": {"bar": "missed, with an error in a change of 21% (23% among films), against a bar of 11% and 64% for predicting no change", "least_change_taken_as_resolved": "26%"}, "refractive index": {"bar": "missed, with an error in a change of 4.1% among films, against a bar of 3.5% and 19% for predicting no change", "least_change_taken_as_resolved": "7%"}, "dielectric constant κ": {"bar": "missed, with an error in a change of 37% (45% among films), against a bar of 15% and 90% for predicting no change", "least_change_taken_as_resolved": "57%"}, "Tauc gap": {"bar": "missed, with an error in a change of 23%, against a bar of 9% and 39% for predicting no change", "least_change_taken_as_resolved": "26%"}, "mean bond length": {"bar": "missed, with an error in a change of 2.7% among films, against a bar of 2% and 22% for predicting no change", "least_change_taken_as_resolved": "4%"}, "mean coordination number": {"bar": "missed, with an error in a change of 13% (15% among films), against a bar of 10% and 69% for predicting no change", "least_change_taken_as_resolved": "17%"}}}, "density_g_per_cm3": {"mean": 6.564, "standard_error": 0.073, "cells": 6}, "youngs_modulus_gpa": {"mean": 127.026, "standard_error": 5.166, "cells": 6}, "refractive_index": {"mean": 2.043, "standard_error": 0.006, "cells": 4}, "static_dielectric_constant": {"mean": 17.164, "standard_error": 0.961, "cells": 4}, "tauc_gap_ev": {"mean": 4.299, "standard_error": 0.06, "cells": 4}, "mean_coordination": {"mean": 5.64, "standard_error": 0.064, "cells": 6}, "mean_bond_length_angstrom": {"mean": 1.989, "standard_error": 0.003, "cells": 6}, "formation_energy_ev_per_atom": {"mean": -3.427, "standard_error": 0.007, "cells": 6}, "reuss_lower_bound_on_youngs_modulus_gpa": 119.35, "neighbours": {"Hf": {"O": {"number": 6.387, "median_distance_angstrom": 2.108}}, "O": {"Hf": {"number": 1.692, "median_distance_angstrom": 2.108}, "Si": {"number": 0.448, "median_distance_angstrom": 1.632}, "Ti": {"number": 0.68, "median_distance_angstrom": 1.93}}, "Si": {"O": {"number": 4.068, "median_distance_angstrom": 1.632}}, "Ti": {"O": {"number": 5.44, "median_distance_angstrom": 1.93}}}, "spectrum": {"note": "Near and below the gap it includes the defect states that so fast a quench leaves.", "photon_energy_ev": [3.3, 3.8, 4.3, 4.8, 5.3, 5.8, 6.3, 6.8, 7.3], "epsilon_2": [0.0, 0.0, 0.015, 0.325, 1.11, 1.984, 2.351, 2.593, 3.157]}, "notes_on_the_results": {"remarks": ["HSE06's highest filled and lowest empty levels at Γ, which may be a defect's, lie 4.39, 4.35, 4.20, 4.30 eV apart in the cells. It puts the six levels on each side of the gap 1.24 eV further apart, on average, than r²SCAN does.", "Tauc's line is fitted to the cells' mean r²SCAN spectrum of independent electrons, raised by that much, where α is 30,000 to 200,000 cm⁻¹. α first reaches 10,000 cm⁻¹ at 4.60 eV and 100,000 cm⁻¹ at 5.20 eV.", "The cells' own indices are 2.056, 2.045, 2.027, 2.045, and those cells' mean density is 6.631 g/cm³."]}, "run_times": ["melt and quench on the learned potential PET-MAD-S 1.6 (with VASP's single points, to correct its pressure), 6 runs (99 to 102 atoms): 3,866 to 8,103 s each on 4 vCPUs (AMD EPYC, Intel Xeon).", "r²SCAN+rVV10 relaxation in VASP, 6 runs (99 to 102 atoms): 659 to 2,078 s each on 16 vCPUs (AMD EPYC, Intel Xeon).", "r²SCAN response to a field in VASP, 4 runs (99 to 102 atoms): 971 to 6,030 s each on 16 vCPUs (AMD EPYC, Intel Xeon).", "r²SCAN+rVV10 force constants in VASP, 4 runs (99 to 102 atoms): 666 to 1,015 s each on 16 vCPUs (AMD EPYC, Intel Xeon).", "r²SCAN+rVV10 elastic constants in VASP, 6 runs (99 to 102 atoms): 1,135 to 6,159 s each on 16 vCPUs (AMD EPYC, Intel Xeon).", "HSE06 levels in VASP, 4 runs (99 to 102 atoms): 161 to 210 s each on 16 vCPUs (AMD EPYC, Intel Xeon).", "r²SCAN optical spectrum in VASP, 4 runs (99 to 102 atoms): 485 to 842 s each on 16 vCPUs (AMD EPYC, Intel Xeon)."]}